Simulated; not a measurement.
{"series": "Capture at the levels of Sn_Zn in zinc-blende ZnSe", "what_changes": "the charge", "about": "These values are gathered from the members' own records, and the series may have further members that aren't given here. A pair of members is compared in the methods that have both. The methods disagree on it if two put it in opposite orders, each by more than any stated margin, and it's otherwise too close to tell if one is within that margin. Signs are counted likewise. A percentage is null where the mean size is within the margin. Agreement between methods doesn't show that they're right.", "quantities": [{"quantity": "the level above the valence band, in eV", "methods_and_checks": ["DFT, in supercells of 120 to 224 sites, with the screened hybrid HSE06, r²SCAN with 1/ε∞ of exact exchange (DD-r²SCAN), the middle-range hybrid HISS and plain r²SCAN. Each has its own band edges and its own curves, along the line between the two charges' minima. A small v is a vacancy. HSE06's levels passed their lab check, missing 55 measured ones, mostly in Si, Ge and GaN, by 0.13 eV on average (10% of the gap), while HISS's and r²SCAN's failed it. HSE06's differences within a host missed by 0.14 eV, nearly their own mean size, its only three in oxides were about 0.4 eV too shallow, and no gate oxide or silicon nitride was checked."], "members": [{"member": "(+2/+1)", "HSE06": 1.22, "DD-r²SCAN": 1.35, "HISS": 1.53, "r²SCAN": 0.78}, {"member": "(+1/0)", "HSE06": 1.49, "DD-r²SCAN": 1.66, "HISS": 1.75, "r²SCAN": 1.12}], "agreement": {"margin": 0.03, "all methods": {"on_each_member's_sign": {"disagree": 0}, "on_each_pair's_order": {"disagree": 0}}, "DD-r²SCAN against HSE06": {"on_each_member's_sign": {"disagree": 0}, "on_each_pair's_order": {"disagree": 0}, "mean_difference": 0.15, "mean_absolute_difference_as_percent_of_the_mean_size": 11.1, "mean_absolute_difference_in_changes_between_members_as_percent_of_their_mean_size": 14.8}, "HISS against HSE06": {"on_each_member's_sign": {"disagree": 0}, "on_each_pair's_order": {"disagree": 0}, "mean_difference": 0.285, "mean_absolute_difference_as_percent_of_the_mean_size": 21.0, "mean_absolute_difference_in_changes_between_members_as_percent_of_their_mean_size": 18.5}, "r²SCAN against HSE06": {"on_each_member's_sign": {"disagree": 0}, "on_each_pair's_order": {"disagree": 0}, "mean_difference": -0.405, "mean_absolute_difference_as_percent_of_the_mean_size": 29.9, "mean_absolute_difference_in_changes_between_members_as_percent_of_their_mean_size": 25.9}}}, {"quantity": "the mean of the two charges' relaxation energies, in eV", "methods_and_checks": ["DFT, in supercells of 120 to 224 sites, with the screened hybrid HSE06, r²SCAN with 1/ε∞ of exact exchange (DD-r²SCAN), the middle-range hybrid HISS and plain r²SCAN. Each has its own band edges and its own curves, along the line between the two charges' minima. A small v is a vacancy. These missed their lab check: 20 in HSE06, mostly in GaN, were too large by 0.17 eV on average (53% of their mean), as an offset and not a factor, though changes within a host were good to 28%."], "members": [{"member": "(+2/+1)", "HSE06": 0.52, "DD-r²SCAN": 0.55, "HISS": 0.59, "r²SCAN": 0.48}, {"member": "(+1/0)", "HSE06": 0.42, "HISS": 0.47, "r²SCAN": 0.37}]}, {"quantity": "the classical barrier to capturing an electron, in eV, where the level is in the gap and the curves give one under 2.5", "methods_and_checks": ["DFT, in supercells of 120 to 224 sites, with the screened hybrid HSE06, r²SCAN with 1/ε∞ of exact exchange (DD-r²SCAN), the middle-range hybrid HISS and plain r²SCAN. Each has its own band edges and its own curves, along the line between the two charges' minima. A small v is a vacancy. These missed their lab check: half of 16 in HSE06 were 0.12 to 2.3 eV where the measured activation energy is under 0.09, so a high one doesn't show that the real capture is slow."], "members": [{"member": "(+2/+1)", "note": "HSE06's, DD-r²SCAN's, HISS's and r²SCAN's rest on an extended curve."}, {"member": "(+1/0)", "note": "DD-r²SCAN's and HISS's rest on an extended curve."}]}, {"quantity": "the classical barrier to capturing a hole, in eV, where the level is in the gap and the curves give one under 2.5", "methods_and_checks": ["DFT, in supercells of 120 to 224 sites, with the screened hybrid HSE06, r²SCAN with 1/ε∞ of exact exchange (DD-r²SCAN), the middle-range hybrid HISS and plain r²SCAN. Each has its own band edges and its own curves, along the line between the two charges' minima. A small v is a vacancy. These missed their lab check: half of 16 in HSE06 were 0.12 to 2.3 eV where the measured activation energy is under 0.09, so a high one doesn't show that the real capture is slow."], "members": [{"member": "(+2/+1)", "r²SCAN": 0.07}, {"member": "(+1/0)"}]}]}